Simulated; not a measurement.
{"material": "amorphous SiO₂/largely crystalline HfO₂ with an oxide layer of 75% Ca and 25% La", "family": "dipole layers between amorphous silica and largely crystalline hafnia", "design": {"dopant": "La", "codopant": "Ca", "share": 75}, "added_cations_1e14_per_cm2": {"Ca": 5.44, "La": 1.81}, "method": "Learned potentials made this structure. NEP89 quenched the two films, and PET-MAD relaxed them, and then, with every mass set to 25 u, melted the middle of the stack at 5000 K, held it at 3200 K for 4.5 ps, cooled it to 1400 K in 9 ps and then to 100 K, and relaxed it. r²SCAN at 500 eV (PAW, Γ point, dipole correction) then relaxed it for up to 12 steps, towards 0.12 eV/Å. Atoms tagged 0 stayed where the potentials put them, and those tagged 2 moved as one body. The undoped stacks' and crystalline oxides' values were calculated beforehand in the DFT code, with the same PAW files. A threshold shift is the vacuum step of a blank, which is the same stack with a layer of HfO₂, less this stack's.", "check_against_measurements": "This method missed its check: for six elements, differences between mean shifts were 0.32 V off, where 0.25 was allowed and predicting no change gives 0.44. That supports a large change's direction, and not its size. The other quantities are unchecked. No measured shift was compared for Ca.", "limits": "There is no silicon channel, gate metal or fixed charge, and the layer was put at the interface by hand. The potentials have no explicit long-range electrostatics. PET-MAD's energies favour large dipoles more than r²SCAN's do, so it probably exaggerates differences between layers. The slab's free faces can set its gap. The melt's height is fixed by an assumed volume for each oxide, which the added thickness mostly repeats.", "note": "This is one small glass. Its step scatters from glass to glass by 0.6 to 1.2 V, depending on the layer, so only the mean of many is a prediction. A state's shares are as the DFT code divides it among the atoms, and another division would give other shares.", "zero_of_the_shifts": "The blank only adds HfO₂ to HfO₂, which should shift nothing, yet its vacuum step lies 0.26 ± 0.05 V from that of the stack with no layer, for an unknown cause. So the zero of these shifts is unsure by about that much, and those from the blank were mostly more negative than the measured ones.", "threshold_shift_of_all_cells_V": {"mean": -0.811, "standard_error": 0.077, "cells": 128, "mean_from_the_stack_with_no_layer": -0.547}, "r2SCAN": {"vacuum_step_hafnia_less_silica_eV": -0.224, "slab_gap_eV": 4.158, "highest_filled_state_shares": {"O": 0.95, "Si": 0.0, "Hf": 0.04, "La": 0.0, "Ca": 0.0}, "lowest_empty_state_shares": {"O": 0.61, "Si": 0.12, "Hf": 0.08, "La": 0.01, "Ca": 0.18}, "threshold_shift_V": -0.66, "largest_force_left_eV_per_angstrom": 0.114, "dopants": {"Ca": {"effective_coordination_number": 4.74, "oxygen_bond_angstrom": 2.322, "share_of_its_oxygens_on_Si": 0.32, "share_of_its_oxygens_on_Hf": 0.72}, "La": {"effective_coordination_number": 5.7, "oxygen_bond_angstrom": 2.419, "share_of_its_oxygens_on_Si": 0.27, "share_of_its_oxygens_on_Hf": 0.73}}, "Si_O_Si_bridges": 45, "oxygens_on_one_Si": 6, "O_O_bonds": 0}, "structure_from_the_learned_potentials": {"cell_angstrom": [10.5, 10.5, 29.0], "elements": "O Si O O O O Si O O O Si O O Si O O Si Si Si O O Si O O O Si Si O Si O O O Si O O Si Si O O Si O Si O Si O O O O Si Si O O Si O O Si O O Si O O O O O O O Si O O O Si O O O Hf O O O O O Hf O O Hf O O Hf O O O Hf O O O Hf O O O Hf O Hf O O O O O O O O O O O Hf O O Hf Hf Hf O O Hf O O Hf Hf Hf Hf Hf Hf Hf O O O Hf Hf Hf O O O O O O Hf O La Ca O Ca O O O O O O Ca La O O Ca Ca Ca", "tags": "01001000101100110111010010110011010010011000100000010010000101110110111111221222111211221221211221211122211212222211212222212122211111112111121211111111111111111", "positions_angstrom": [[7.891, 5.193, 6.433], [9.155, 3.062, 9.759], [6.822, 0.282, 8.162], [1.609, 0.13, 8.113], [1.91, 1.287, 10.338], [0.536, 1.276, 5.992], [8.693, 3.921, 7.097], [8.406, 7.182, 8.134], [3.526, 8.73, 12.3], [0.491, 7.145, 8.026], [9.018, 5.488, 11.301], [7.908, 2.032, 9.913], [2.058, 3.404, 5.483], [9.74, 7.282, 9.073], [10.006, 6.162, 10.239], [7.117, 8.625, 9.752], [4.563, 2.6, 8.371], [2.448, 7.792, 11.479], [3.204, 4.909, 11.673], [7.517, 6.025, 10.892], [5.439, 8.671, 7.866], [10.066, 9.171, 11.468], [3.94, 5.146, 5.344], [1.858, 6.798, 5.753], [3.523, 5.165, 10.09], [4.308, 0.776, 6.043], [6.552, 7.23, 10.328], [1.071, 8.552, 11.697], [6.03, 9.64, 9.016], [7.02, 7.79, 5.96], [5.684, 9.788, 13.212], [3.792, 1.317, 12.218], [7.302, 1.797, 8.429], [9.766, 8.689, 9.9], [4.41, 7.724, 5.598], [0.564, 7.515, 6.43], [9.101, 7.214, 13.698], [9.622, 7.086, 5.802], [4.414, 2.258, 5.294], [3.064, 2.125, 11.107], [10.256, 7.366, 14.765], [1.221, 1.483, 8.915], [6.127, 2.892, 8.469], [3.434, 6.524, 6.08], [4.435, 4.723, 12.696], [3.928, 3.719, 7.417], [5.436, 10.142, 5.685], [4.317, 1.161, 7.634], [8.194, 6.815, 6.554], [3.628, 3.622, 5.828], [8.135, 2.38, 7.145], [2.374, 6.281, 12.107], [0.884, 2.815, 6.412], [3.536, 6.479, 7.69], [10.229, 1.963, 9.355], [1.424, 10.497, 6.491], [8.848, 4.271, 8.658], [2.868, 0.084, 5.755], [5.616, 8.594, 6.249], [9.226, 3.849, 11.195], [0.703, 9.109, 6.172], [5.76, 7.689, 11.682], [2.349, 3.525, 11.673], [5.12, 9.95, 10.361], [10.112, 3.799, 6.324], [4.039, 2.557, 9.867], [3.885, 6.476, 9.238], [1.507, 2.741, 7.928], [5.509, 6.538, 9.341], [9.093, 8.272, 12.47], [5.053, 9.209, 11.872], [3.071, 7.695, 9.971], [6.659, 0.795, 20.005], [3.264, 2.836, 18.687], [10.117, 0.628, 22.176], [8.369, 10.012, 21.89], [8.387, 2.898, 17.521], [6.617, 9.69, 23.701], [8.368, 7.288, 21.698], [8.365, 2.039, 21.69], [2.071, 9.259, 18.379], [3.918, 8.787, 18.416], [1.668, 0.775, 17.847], [4.866, 8.543, 23.279], [5.117, 5.739, 17.399], [5.909, 3.522, 19.369], [1.366, 8.544, 23.282], [1.365, 4.766, 21.892], [1.757, 8.929, 16.481], [4.866, 10.013, 21.887], [8.366, 3.29, 23.276], [4.938, 0.821, 17.899], [8.367, 4.764, 21.89], [7.691, 7.393, 14.469], [8.364, 7.232, 19.441], [3.118, 1.997, 23.646], [3.121, 7.249, 23.654], [9.84, 0.169, 11.901], [6.616, 5.877, 22.181], [6.712, 5.976, 20.044], [6.571, 6.548, 16.182], [10.108, 0.921, 19.946], [4.864, 4.765, 21.891], [6.613, 7.249, 23.649], [6.615, 1.998, 23.644], [0.493, 3.533, 19.156], [5.037, 2.735, 15.861], [4.862, 7.29, 21.694], [3.102, 5.56, 19.954], [4.864, 2.039, 21.69], [10.113, 1.996, 23.649], [1.366, 10.014, 21.889], [3.116, 0.628, 22.175], [1.363, 7.292, 21.7], [8.036, 6.702, 17.552], [8.434, 10.372, 19.228], [8.368, 8.542, 23.28], [7.481, 2.936, 15.781], [3.115, 9.69, 23.702], [1.363, 2.041, 21.692], [4.865, 3.29, 23.276], [10.118, 9.689, 23.705], [10.114, 7.247, 23.658], [1.17, 5.48, 19.205], [10.116, 5.88, 22.184], [1.474, 1.871, 19.54], [1.364, 3.292, 23.278], [6.618, 0.627, 22.174], [3.115, 5.88, 22.183], [3.412, 1.744, 16.692], [9.88, 5.867, 20.031], [9.594, 8.783, 19.183], [1.317, 7.407, 18.481], [5.774, 9.517, 18.07], [5.015, 5.261, 19.289], [4.851, 1.854, 19.596], [6.615, 4.438, 23.704], [6.994, 8.762, 19.475], [2.255, 3.075, 15.824], [3.101, 0.67, 20.115], [9.235, 3.121, 14.882], [10.116, 4.437, 23.706], [0.895, 7.076, 16.376], [3.114, 4.438, 23.706], [3.85, 4.712, 15.21], [7.348, 9.717, 15.001], [3.712, 0.294, 15.402], [9.082, 1.928, 13.034], [7.666, 10.363, 17.421], [2.445, 6.56, 15.411], [5.056, 6.709, 14.714], [9.102, 5.754, 12.889], [7.291, 1.384, 14.439], [0.695, 5.297, 17.262], [6.324, 5.863, 13.143], [3.697, 8.574, 14.952], [6.819, 4.777, 15.21], [5.873, 8.573, 16.333], [0.097, 3.233, 16.638], [8.394, 3.474, 19.666], [5.046, 1.383, 13.919]]}, "structure_after_r2SCAN": {"cell_angstrom": [10.5, 10.5, 29.0], "elements": "O Si O O O O Si O O O Si O O Si O O Si Si Si O O Si O O O Si Si O Si O O O Si O O Si Si O O Si O Si O Si O O O O Si Si O O Si O O Si O O Si O O O O O O O Si O O O Si O O O Hf O O O O O Hf O O Hf O O Hf O O O Hf O O O Hf O O O Hf O Hf O O O O O O O O O O O Hf O O Hf Hf Hf O O Hf O O Hf Hf Hf Hf Hf Hf Hf O O O Hf Hf Hf O O O O O O Hf O La Ca O Ca O O O O O O Ca La O O Ca Ca Ca", "tags": "01001000101100110111010010110011010010011000100000010010000101110110111111221222111211221221211221211122211212222211212222212122211111112111121211111111111111111", "positions_angstrom": [[7.891, 5.193, 6.433], [9.158, 3.066, 9.759], [6.822, 0.282, 8.162], [1.609, 0.13, 8.113], [1.903, 1.304, 10.335], [0.536, 1.276, 5.992], [8.693, 3.921, 7.097], [8.406, 7.182, 8.134], [3.56, 8.757, 12.291], [0.491, 7.145, 8.026], [9.076, 5.506, 11.303], [7.907, 2.044, 9.91], [2.058, 3.404, 5.483], [9.74, 7.282, 9.073], [10.046, 6.167, 10.221], [7.128, 8.632, 9.736], [4.563, 2.6, 8.371], [2.503, 7.823, 11.44], [3.203, 4.932, 11.641], [7.573, 6.052, 10.896], [5.439, 8.671, 7.866], [10.114, 9.202, 11.382], [3.94, 5.146, 5.344], [1.858, 6.798, 5.753], [3.556, 5.172, 10.066], [4.308, 0.776, 6.043], [6.583, 7.227, 10.303], [1.124, 8.59, 11.572], [6.03, 9.64, 9.016], [7.02, 7.79, 5.96], [5.756, 9.832, 13.141], [3.777, 1.367, 12.206], [7.302, 1.797, 8.429], [9.763, 8.712, 9.836], [4.41, 7.724, 5.598], [0.564, 7.515, 6.43], [9.163, 7.278, 13.629], [9.622, 7.086, 5.802], [4.414, 2.258, 5.294], [3.043, 2.162, 11.099], [10.287, 7.55, 14.71], [1.221, 1.483, 8.915], [6.127, 2.892, 8.469], [3.434, 6.524, 6.08], [4.424, 4.721, 12.668], [3.928, 3.719, 7.417], [5.436, 10.142, 5.685], [4.317, 1.161, 7.634], [8.194, 6.815, 6.554], [3.628, 3.622, 5.828], [8.135, 2.38, 7.145], [2.386, 6.312, 12.058], [0.884, 2.815, 6.412], [3.536, 6.479, 7.69], [10.222, 1.968, 9.331], [1.424, 10.497, 6.491], [8.848, 4.271, 8.658], [2.868, 0.084, 5.755], [5.616, 8.594, 6.249], [9.246, 3.861, 11.188], [0.703, 9.109, 6.172], [5.757, 7.686, 11.634], [2.313, 3.569, 11.615], [5.13, 9.97, 10.346], [10.112, 3.799, 6.324], [4.026, 2.571, 9.856], [3.94, 6.475, 9.224], [1.507, 2.741, 7.928], [5.57, 6.502, 9.303], [9.157, 8.293, 12.37], [5.086, 9.215, 11.845], [3.176, 7.72, 9.955], [6.722, 0.831, 19.804], [3.379, 2.953, 18.557], [10.208, 0.709, 21.984], [8.461, 10.093, 21.697], [8.462, 3.002, 17.4], [6.709, 9.771, 23.509], [8.46, 7.369, 21.505], [8.456, 2.12, 21.498], [2.203, 9.4, 18.288], [4.036, 8.887, 18.161], [1.775, 0.906, 17.67], [4.958, 8.624, 23.086], [5.206, 5.808, 17.273], [6.026, 3.58, 19.206], [1.457, 8.625, 23.09], [1.457, 4.847, 21.7], [1.824, 9.091, 16.391], [4.958, 10.094, 21.694], [8.457, 3.37, 23.084], [5.034, 0.916, 17.708], [8.458, 4.844, 21.697], [7.732, 7.443, 14.344], [8.47, 7.318, 19.264], [3.209, 2.078, 23.453], [3.212, 7.329, 23.462], [9.902, 0.203, 11.795], [6.708, 5.958, 21.988], [6.817, 6.04, 19.85], [6.672, 6.616, 16.067], [10.238, 0.984, 19.766], [4.956, 4.846, 21.698], [6.705, 7.33, 23.457], [6.707, 2.078, 23.451], [0.59, 3.644, 18.976], [5.123, 2.845, 15.71], [4.954, 7.371, 21.502], [3.204, 5.651, 19.793], [4.956, 2.12, 21.497], [10.204, 2.077, 23.456], [1.457, 10.095, 21.697], [3.207, 0.709, 21.982], [1.454, 7.373, 21.507], [8.173, 6.751, 17.388], [8.557, 10.464, 19.056], [8.459, 8.623, 23.088], [7.556, 3.014, 15.671], [3.206, 9.771, 23.51], [1.454, 2.122, 21.5], [4.956, 3.37, 23.083], [10.21, 9.77, 23.513], [10.205, 7.328, 23.466], [1.286, 5.602, 19.056], [10.207, 5.96, 21.991], [1.561, 1.987, 19.359], [1.456, 3.373, 23.086], [6.71, 0.707, 21.982], [3.206, 5.961, 21.99], [3.493, 1.834, 16.532], [9.969, 5.955, 19.847], [9.688, 8.867, 18.947], [1.452, 7.544, 18.395], [5.899, 9.631, 17.937], [5.109, 5.302, 19.155], [4.955, 1.928, 19.414], [6.707, 4.519, 23.511], [7.115, 8.846, 19.312], [2.316, 3.168, 15.709], [3.176, 0.7, 19.903], [9.311, 3.225, 14.786], [10.207, 4.518, 23.513], [0.972, 7.255, 16.289], [3.206, 4.519, 23.513], [3.856, 4.842, 15.18], [7.484, 9.789, 14.901], [3.801, 0.427, 15.225], [9.262, 1.939, 13.024], [7.778, 10.474, 17.248], [2.483, 6.736, 15.269], [5.133, 6.766, 14.626], [9.238, 5.794, 12.874], [7.407, 1.454, 14.326], [0.867, 5.43, 17.117], [6.338, 5.865, 13.08], [3.823, 8.686, 14.936], [6.95, 4.857, 15.095], [6.025, 8.65, 16.219], [0.183, 3.368, 16.516], [8.473, 3.654, 19.503], [5.166, 1.485, 13.786]]}, "run_times": ["melt and quench of 2 cells with the learned potential PET-MAD, 64 runs (161 atoms): 1,942 to 5,912 s each on 4 vCPUs (AMD EPYC, Intel Xeon).", "r²SCAN relaxation, 128 runs (161 atoms): 113 to 760 s each on 16 vCPUs (AMD EPYC, Intel Xeon).", "HSE06 single point, 4 runs (161 atoms): 579 to 783 s each on 16 vCPUs (AMD EPYC, Intel Xeon)."]}